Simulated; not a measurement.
{"film": "amorphous SnO₂", "guest": "V", "charge": "+5", "method": "Plane-wave PAW DFT in our DFT code, at Γ, in fixed periodic cells with one added atom of the guest. Many starts were proposed by a learned potential, and r²SCAN found every structure here, with a cutoff of 330 eV, coarse grids and a held total spin. Energies are single points at those structures, with a free spin and the program's search for lower electronic states, in r²SCAN, r²SCAN+rVV10 and PBEsol at 570 eV, and in HSE06 and DD-PBE0 at 510 eV. (The cutoffs are smooth, and the program's warnings quote their upper ends, 10% higher.) Another method may prefer another site, spin or path than r²SCAN's. DD-PBE0 is PBE0 with 1/ε∞ of exact exchange, here 0.23. A full shell with a wide gap was tested for a magnetic state only in r²SCAN. There is no spin–orbit coupling, and no thermal or zero-point term. A cell's highest filled and lowest empty Kohn–Sham levels are given where they lie at the guest, shifted for its images, which can put them outside the gap.", "cells": "The film is modelled by 6 periodic cells, with no surface, which were chosen from 8 for a low energy and a wide gap. First the learned potential PET-MAD-S 1.6 quenched them from the melt at a median rate of about 60 K/ps, with springs to keep hot anions from pairing. r²SCAN, in an earlier build of our DFT code, then aged each by keeping whichever of over 100 local disturbances lowered it, and r²SCAN+rVV10 relaxed it to zero stress. This record uses 2 of them.", "check_against_measurements": "This film and charge haven't been checked. In the method's main check, which it missed, singly charged ions' barriers in SiO₂ and As₂Se₃ were about a quarter too low. Six looser comparisons were from 56% too low to 31% too high, and four disputed or doubtful measurements were missed by factors of 2 to 9.", "known_errors": "Cells' barriers scatter by a median 21% of their mean. A missed chain leaves a barrier too high, and a missed site too low. Searched twice as hard from another seed, 11 barriers under 2.8 eV moved by a mean of 7% (37% at worst). Higher ones are usually too high: 11 moved by a mean of 12% (39% at worst), mostly downwards. The RPA, at r²SCAN's structures, differed from 113 full shells' barriers by a mean of 4%, and VASP's r²SCAN from 14 barriers by 1%. In cells four times as large, 9 barriers at charge +1 moved by a mean of 1.4%, and 3 other saddles weren't found again. Real films have rarer and deeper traps, and other defects, than a few small cells do.", "film_alone": {"atoms_in_a_cell": {"O": 70, "Sn": 35}, "density_g_per_cm3": 6.86, "r²SCAN_permittivity_at_Γ_as_a_median_of_three_cells": {"static": 14.66, "optical": 4.26}, "gap_at_Γ_eV": {"r²SCAN": 1.22, "r²SCAN+rVV10": 1.19, "PBEsol": 0.62, "HSE06": 2.26, "DD-PBE0": 2.8}}, "definitions": "A cell's barrier is the highest top on the lowest chain of hops found that takes the guest from its lowest site to a site at least 10 Å away, and counts from the lowest site. The search, in r²SCAN, pulled the guest from the low sites in many directions, ran elastic bands between some of them, converged the saddles that mattered, and relaxed to both sides of each. The other methods were run only at the first site and r²SCAN's one or two highest tops, so they can miss their own highest. It's that atom's own barrier, with no field and no other defect. The charge is the whole cell's, and the barrier has no correction for its images. The film's strain energy is that of its atoms as they stand, with the guest taken away, over the untouched film. Its lasting change compares the last site with the first, each emptied and relaxed. Two of the film's atoms count as bonded up to 0.33 Å over their covalent radii's sum, unless both are Si, Ge, B or P and they share two or more N, O or C neighbours. A bond is listed as broken or made only if their distance also changes by over 0.5 Å, and a metal's contacts with metals, Si or Ge aren't listed.", "this_charge's_mean_energy_over_the_stablest_at_mid-gap_eV": {"r²SCAN": 0.0, "HSE06": 0.0}, "mean_barrier_eV": {"r²SCAN": 6.66, "r²SCAN+rVV10": 6.63, "PBEsol": 5.98, "HSE06": 6.84, "DD-PBE0": 6.8}, "methods_spread_percent_of_r²SCAN's": 13, "methods_agree_on_the_cells'_order": true, "rates": {"about": "log₁₀ of the rate a second of such a move, from each method's mean barrier, with an assumed prefactor of 10¹³ a second, no field, and the film and the charge unchanged. An error of 0.2 eV is 1.5 powers of ten at 400 °C.", "100 °C": {"r²SCAN": -77.0, "r²SCAN+rVV10": -76.5, "PBEsol": -67.8, "HSE06": -79.4, "DD-PBE0": -78.8, "r²SCAN's_slowest_and_fastest_cells": [-86.8, -67.1]}, "400 °C": {"r²SCAN": -36.9, "r²SCAN+rVV10": -36.6, "PBEsol": -31.8, "HSE06": -38.2, "DD-PBE0": -37.9, "r²SCAN's_slowest_and_fastest_cells": [-42.3, -31.4]}}, "by_cell": {"cell 1": {"search": "3 paths that a learned potential proposed, 250 pulls and 15 bands met 284 sites and 15 converged saddles, in 18,511 force calls, of which the last 2,469 gained little or nothing.", "barrier_eV": {"r²SCAN": 7.39, "r²SCAN+rVV10": 7.37, "PBEsol": 6.62, "HSE06": 7.58, "DD-PBE0": 7.54}, "r²SCAN": {"lowest_site": {"film's_bonds_changed": {"broken": {"Sn–O": 44}, "made": {"Sn–O": 42}}, "neighbours_Å": "O 1.66, O 1.66, O 1.86, O 1.94, O 2.03", "guest's_Bader_charge_e": 2.31, "cell's_moment_μB": 0, "film's_strain_energy_eV": 7.33, "atoms_within_3.6_Å_of_the_guest_xyz": "O 0.84 0.54 -1.32; O 0.63 -1.50 0.30; O -1.78 -0.43 -0.33; O 0.87 0.62 1.62; O -0.83 1.84 0.24; Sn -0.42 2.09 2.27; Sn -2.87 1.24 0.21; Sn 2.88 0.90 -0.98; O -2.13 0.98 2.28; Sn 0.11 -2.53 2.12; O -1.37 -2.92 0.79; O -0.93 -2.75 -1.82; O 3.42 -0.10 0.64"}, "highest_top": {"distance_from_the_lowest_site_Å": 4.3, "film's_bonds_changed_since_then": {"broken": {"Sn–O": 6}, "made": {"Sn–O": 6}}, "neighbours_Å": "O 1.66, O 1.75, O 1.87, O 1.92, O 2.23, O 2.44, O 2.59", "guest's_Bader_charge_e": 2.2, "cell's_moment_μB": 0, "film's_strain_energy_eV": 11.23, "atoms_within_3.6_Å_of_the_guest_xyz": "O 0.75 1.48 0.02; O 0.88 -0.61 -1.39; O 0.95 -1.39 0.81; O -1.78 0.28 0.67; O 0.31 0.33 2.18; O -1.50 -1.23 -1.49; O -0.81 1.41 -2.02; Sn 0.32 -2.69 -0.56; Sn 1.43 1.44 -1.97; Sn -2.46 0.54 -1.30; O -1.34 -2.42 0.74; Sn 2.30 0.02 1.76; Sn -0.82 -1.32 2.56; O 3.47 0.27 0.12"}, "hops": [{"top_is": "the highest point of a pull or a band, as no saddle converged", "neighbours_at_the_top_Å": "O 1.65, O 1.70, O 1.78, O 1.93, O 2.49", "neighbours_there_Å": "O 1.61, O 1.69, O 1.83, O 2.07, O 2.12", "guest_moves_Å": 1.5, "film's_largest_move_Å": 1.4}, {"top_is": "the highest point of a pull or a band, as no saddle converged", "neighbours_at_the_top_Å": "O 1.66, O 1.75, O 1.87, O 1.92, O 2.23, O 2.44, O 2.59", "neighbours_there_Å": "O 1.69, O 1.78, O 1.92, O 1.96, O 1.96, O 2.42, O 2.43", "guest_moves_Å": 3.3, "film's_largest_move_Å": 3.2, "lesser_sites_passed": 1}, {"neighbours_at_the_top_Å": "O 1.63, O 1.68, O 1.75, O 1.82", "neighbours_there_Å": "O 1.58, O 1.75, O 1.85, O 1.92, O 2.02", "guest_moves_Å": 1.8, "film's_largest_move_Å": 2.3}, {"neighbours_at_the_top_Å": "O 1.62, O 1.71, O 1.84, O 2.06, O 2.20, O 2.38", "guest_moves_Å": 1.9, "film's_largest_move_Å": 1.5, "lesser_sites_passed": 3}, {"neighbours_at_the_top_Å": "O 1.62, O 1.77, O 1.89, O 1.98, O 2.00, O 2.49", "neighbours_there_Å": "O 1.65, O 1.75, O 1.82, O 1.83, O 2.16, O 2.76", "guest_moves_Å": 3.0, "film's_largest_move_Å": 2.7, "lesser_sites_passed": 5}, {"top_is": "the highest point of a pull or a band, as no saddle converged", "neighbours_at_the_top_Å": "O 1.72, O 1.78, O 1.82, O 1.87, O 1.95, O 2.37, O 2.47", "neighbours_there_Å": "O 1.71, O 1.74, O 1.75, O 1.99, O 2.00, O 2.17", "guest_moves_Å": 2.5, "film's_largest_move_Å": 1.3, "lesser_sites_passed": 1}], "film's_bonds_changed_at_the_end": {"broken": {"Sn–O": 23}, "made": {"Sn–O": 25}}, "lasting_change_in_the_film_eV": 2.03}}, "cell 2": {"search": "4 paths that a learned potential proposed, 304 pulls and 9 bands met 252 sites and 28 converged saddles, in 17,654 force calls, of which the last 5,591 gained little or nothing.", "barrier_eV": {"r²SCAN": 5.93, "r²SCAN+rVV10": 5.9, "PBEsol": 5.33, "HSE06": 6.11, "DD-PBE0": 6.07}, "r²SCAN": {"lowest_site": {"film's_bonds_changed": {"broken": {"Sn–O": 27}, "made": {"Sn–O": 23}}, "guest's_Bader_charge_e": 2.35, "cell's_moment_μB": 0, "film's_strain_energy_eV": 7.26, "atoms_within_3.6_Å_of_the_guest_xyz": "O 0.53 1.46 0.64; O 0.30 0.18 -1.75; O 0.98 -1.50 0.40; O -0.89 -0.60 1.54; O -1.80 0.29 -0.51; O -1.70 -2.46 -0.20; O 2.78 -0.23 -1.21; Sn -0.51 -2.60 1.51; Sn -1.59 0.59 -2.56; Sn -1.07 2.84 0.88; Sn 2.34 -2.21 -0.99; O -2.18 1.83 2.07; O -1.18 3.19 -1.06; Sn -2.67 -0.03 2.38"}, "highest_top": {"distance_from_the_lowest_site_Å": 5.6, "film's_bonds_changed_since_then": {"broken": {"Sn–O": 19}, "made": {"Sn–O": 21}}, "neighbours_Å": "O 1.63, O 1.72, O 1.76, O 1.99, O 2.35, O 2.67", "guest's_Bader_charge_e": 2.29, "cell's_moment_μB": 0, "film's_strain_energy_eV": 10.26, "atoms_within_3.6_Å_of_the_guest_xyz": "O -1.21 -0.84 -0.70; O 0.83 -1.45 0.42; O -0.97 0.26 1.45; O 0.17 1.93 -0.45; O 1.78 0.77 1.32; O 0.63 -0.95 -2.41; O -2.45 1.36 -0.61; Sn 0.26 1.59 2.47; Sn 2.66 -1.17 1.27; Sn -2.44 -2.22 0.22; O 3.04 -1.21 -0.73; O 2.46 1.50 -1.97; Sn -2.96 1.18 1.45; Sn -1.40 2.80 -1.61; Sn 1.72 -2.50 -1.80"}, "hops": [{"top_eV": 5.53, "top_is": "the highest point of a pull or a band, as no saddle converged", "neighbours_at_the_top_Å": "O 1.65, O 1.77, O 1.83, O 1.92, O 1.95, O 2.56", "next_site_eV": 0.8, "neighbours_there_Å": "O 1.65, O 1.75, O 1.77, O 1.85, O 2.18", "guest_moves_Å": 0.5, "film's_largest_move_Å": 2.0, "lesser_sites_passed": 1}, {"top_eV": 2.6, "neighbours_at_the_top_Å": "O 1.62, O 1.71, O 1.83, O 2.08, O 2.22, O 2.75", "next_site_eV": 0.67, "neighbours_there_Å": "O 1.66, O 1.72, O 1.85, O 1.87, O 2.08", "guest_moves_Å": 0.4, "film's_largest_move_Å": 0.7, "lesser_sites_passed": 2}, {"top_eV": 5.93, "neighbours_at_the_top_Å": "O 1.63, O 1.72, O 1.76, O 1.99, O 2.35, O 2.67", "next_site_eV": 1.63, "neighbours_there_Å": "O 1.58, O 1.75, O 1.82, O 1.85, O 2.23", "guest_moves_Å": 6.0, "film's_largest_move_Å": 3.0, "lesser_sites_passed": 11}, {"top_eV": 5.23, "top_is": "the highest point of a pull or a band, as no saddle converged", "neighbours_at_the_top_Å": "O 1.66, O 1.72, O 1.77, O 2.04, O 2.30, O 2.41", "next_site_eV": 1.11, "neighbours_there_Å": "O 1.73, O 1.73, O 1.84, O 1.94, O 1.95, O 2.20", "guest_moves_Å": 1.6, "film's_largest_move_Å": 3.0, "lesser_sites_passed": 1}, {"top_eV": 5.51, "top_is": "the highest point of a pull or a band, as no saddle converged", "neighbours_at_the_top_Å": "O 1.70, O 1.72, O 1.72, O 1.82, O 2.72", "next_site_eV": 2.36, "neighbours_there_Å": "O 1.67, O 1.81, O 1.86, O 1.89, O 2.02, O 2.04", "guest_moves_Å": 2.1, "film's_largest_move_Å": 1.9, "lesser_sites_passed": 2}, {"top_eV": 5.07, "neighbours_at_the_top_Å": "O 1.64, O 1.73, O 1.83, O 1.88, O 2.23, O 2.69", "next_site_eV": 1.43, "neighbours_there_Å": "O 1.76, O 1.77, O 1.82, O 1.90, O 1.97, O 2.03", "guest_moves_Å": 2.2, "film's_largest_move_Å": 1.2, "lesser_sites_passed": 1}], "film's_bonds_changed_at_the_end": {"broken": {"Sn–O": 37}, "made": {"Sn–O": 36}}, "lasting_change_in_the_film_eV": -1.26}}}, "doubts": ["Some of these results are doubtful; see the notes after them."], "notes_on_the_results": {"doubts": ["The highest top in cell 1 is the highest point of a pull or a band, as no saddle converged, so it's rough, and more often too high than too low.", "In cell 1 the guest leaves the film damaged, so a lower way probably exists, which may be a collective one.", "At the highest top in cell 2, in PBEsol, an electron lies in the film, away from the guest.", "In the single step over the highest top in cell 2, one of the film's atoms moves 1.6 Å, and the guest only 0.4 Å. That may be what frees the guest, or a lower chain may avoid it."]}, "run_times": ["further relaxations at one charge, in r²SCAN at the searches' cutoff, in our DFT code, 2 runs (106 atoms): 107 to 121 s each on one H100.", "a stretch of the search for hops, in r²SCAN at the searches' cutoff, in our DFT code, 4 runs (106 atoms): 331 to 1,469 s each on one H100.", "searches for saddles and their ends with a learned potential, and not DFT, 4 runs (106 atoms): 613 to 846 s each on one shared H100.", "saddles from proposed paths, in r²SCAN at the searches' cutoff, in our DFT code, 2 runs (106 atoms): 172 to 181 s each on one H100.", "single points in r²SCAN, with the search for lower states, in our DFT code, 8 runs (105 to 106 atoms): 207 to 776 s each on 8 vCPUs (AMD EPYC 9755).", "single points in r²SCAN, then r²SCAN+rVV10, then PBEsol, with the search for lower states, in our DFT code, 4 runs (106 atoms): 227 to 320 s each on 8 vCPUs (AMD EPYC 9755).", "single points in HSE06, then DD-PBE0, with the search for lower states, in our DFT code, 4 runs (106 atoms): 28 to 35 s each on one H100.", "relaxations of the film with the guest taken out, in r²SCAN at the searches' cutoff, in our DFT code, 2 runs (105 atoms): 561 to 565 s each on 4 vCPUs (AMD EPYC 9755).", "bands that could complete a lower chain, in r²SCAN at the searches' cutoff, in our DFT code (106 atoms): 27 s on one H100."]}